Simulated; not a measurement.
{"formula": "HfB2", "space_group": "P6/mmm", "property": "a first look at the mean thermal expansion and, from orthorhombic up, each axis's", "method": {"name": "quasi-harmonic phonons in a learned potential, starting from the crystal as relaxed in r²SCAN", "program": "the learned potential PET-OMat", "settings": {"potential": "PET-OMat"}, "run_in": "PET-OMat", "by_quantity": ["bulk modulus: PET-OMat, Reuss's bound at 300 K, on a structure that the potential relaxed and DFT didn't", "Grüneisen parameter: PET-OMat, quasi-harmonic to first order, on a structure that the potential relaxed and DFT didn't, at 300 K", "heat capacity: PET-OMat, quasi-harmonic to first order, at constant pressure, on a structure that the potential relaxed and DFT didn't, at 300 K", "linear thermal expansion: PET-OMat, quasi-harmonic to first order, on a structure that the potential relaxed and DFT didn't, at 300 K; a mean over directions", "mean linear thermal expansion: PET-OMat, quasi-harmonic to first order, on a structure that the potential relaxed and DFT didn't; a mean over directions"], "in_general": "The potential, not DFT, relaxes the crystal, whose phonons are calculated with it pulled and pushed. Grüneisen's relation gives the expansion, at the volume of 0 K. A potential's phonons can change erratically with strain. Which axis expands most is often wrong. The potential gives the forces and stresses. Our own scripts relax the crystal and take its compliance and force constants by finite differences, phonopy interpolates those, and the scripts sum over the modes.", "caveats": ["This first-order formula was chosen here over the full quasi-harmonic one because it matched measured expansions better, and this crystal may have been among those compared."]}, "caution": "Some of these results are doubtful; see the notes after them.", "structure": {"cell": {"a": 3.136, "c": 3.479}, "sites": [["Hf", "1a", 0, 0, 0], ["B", "2d", "1/3", "2/3", 0.5]], "relaxed_in": "r²SCAN", "starting_structure": "a measured one from the Crystallography Open Database"}, "values": {"mean_linear_thermal_expansion_at_300_K_by_a_learned_potential_in_10⁻⁶/K": 5.9, "mean_linear_thermal_expansion_from_300_to_1000_K_by_a_learned_potential_in_10⁻⁶/K": 7.7, "mean_Grüneisen_parameter_at_300_K_by_a_learned_potential": 1.49, "thermal_pressure_coefficient_at_300_K_by_a_learned_potential_in_MPa/K": 4.05, "Reuss_bulk_modulus_at_300_K_by_a_learned_potential_in_GPa": "227.7 (and 238.8 at 0 K without vibrations)", "heat_capacity_at_constant_pressure_at_300_K_by_a_learned_potential_in_J/(K·mol_of_atoms)": 16.6, "thermal_expansion_along_a_at_300_K_by_a_learned_potential_in_10⁻⁶/K": 5.4, "thermal_expansion_along_b_at_300_K_by_a_learned_potential_in_10⁻⁶/K": 5.4, "thermal_expansion_along_c_at_300_K_by_a_learned_potential_in_10⁻⁶/K": 6.8}, "notes_on_the_results": {"notes": ["Thermal expansion, quasi-harmonic to first order, in the learned potential PET-OMat, which learned PBE. The potential itself relaxed the crystal, to 9.95 Å³ per atom, and every value here is for that structure, which DFT didn't relax. The phonons are on a dense mesh, with the crystal pulled and pushed a little. The axes are those of its cell in P6/mmm, with a = 3.14 and c = 3.49 Å. The values along them are very unsure: the length of our pulls alone can part two equivalent directions by 10 × 10⁻⁶/K, as it did when hcp Zr was treated as orthorhombic. It leaves out electrons, spins, defects, melting and other changes of phase, and any anharmonicity beyond the modes' shift with strain.", "At 300 K the mean linear coefficient is 5.9 × 10⁻⁶/K: 5.4 across c and 6.8 along c. The mean coefficient is 2.1 at 100 K, 4.2 at 200 K, 6.8 at 400 K, 7.4 at 500 K, 8.0 at 700 K, 8.4 at 1000 K and 8.6 at 1300 K, and averages 7.7 from 300 to 1000 K. The modes and the stiffness are kept as at 0 K, so a real crystal's coefficient usually rises further when hot.", "At 300 K the coefficient is the mean Grüneisen parameter, 1.49, times the heat capacity, 2.73 J/(K cm³), over three times the bulk modulus, 230.6 GPa by Reuss's bound, all at the volume that zero-point motion gives at 0 K. The first two multiply to the thermal pressure coefficient, by which the pressure rises at fixed volume: 4.05 MPa/K.", "The lowest third of the modes, at 160 cm⁻¹ on average and with 99% of their kinetic energy on Hf, have a Grüneisen parameter of 1.56, and add 2.9 × 10⁻⁶/K to the mean coefficient. For the middle third (520 cm⁻¹, 99% on B) those are 1.39 and 1.7, and for the highest (702 cm⁻¹, 100% on B) 1.45 and 1.2.", "If the cell were held, the thermal pressure would grow by 4.00 across c and 4.14 along c, in MPa/K. The compliances that turn that into strain, at the volume of 0 K, are S₁₁ + S₁₂ = 1.92, S₁₃ = −0.55 and S₃₃ = 2.71 per TPa.", "Zero-point motion changes the static crystal's volume by +0.85%, and warming to 300 K by a further +0.27%. That takes the bulk modulus from the static crystal's 238.8 GPa to 227.7. The heat capacity at 300 K is 16.5 J/(K·mol of atoms) at constant volume, and 16.6 at constant pressure."], "on_the_method": {"caveats": ["The phonons are on a dense mesh, with the crystal pulled and pushed a little. The axes are those of its cell in P6/mmm, with a = 3.14 and c = 3.49 Å. The values along them are very unsure: the length of our pulls alone can part two equivalent directions by 10 × 10⁻⁶/K, as it did when hcp Zr was treated as orthorhombic. It leaves out electrons, spins, defects, melting and other changes of phase, and any anharmonicity beyond the modes' shift with strain."]}}, "run_times": {"this_calculation": ["The learned potential PET-OMat, relaxation (3 atoms): 10 s on 4 vCPUs (Intel Xeon).", "The learned potential PET-OMat, relaxation, and quasi-harmonic phonons in supercells (3-atom unit cell): 46 s on 4 vCPUs (AMD EPYC).", "Together these used 3.7 vCPU-minutes."]}}